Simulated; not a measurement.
{"material": "amorphous Ga₃₇In₃₂Sn₃₁ oxide", "nominal_atomic_percent": {"Ga": 13.94, "In": 12.05, "O": 62.34, "Sn": 11.68}, "how_its_cells_were_made": "The learned potential PET-MAD-S 1.6 cooled 6 melts of about 100 atoms (starting temperature 3600 to 4000 K) at 80 to 88 K/ps, with its pressure corrected to DFT's, to 45% of their starting temperature, and then to 300 K in a few ps. VASP, in r²SCAN+rVV10 without spin, then relaxed each glass's atoms and volume at 0 K. Springs kept the hot anions from pairing. So fast a quench leaves more disorder than a real glass has, and the composition may really crystallise or unmix.", "cell": "Number 4 of 6. One cell's values scatter about the glass's.", "atoms_in_the_cell": {"Ga": 14, "In": 12, "O": 63, "Sn": 12}, "structure": {"method": "A learned potential's quench, last relaxed in r²SCAN+rVV10 by our DFT code.", "cubic_cell_side_angstrom": 10.895, "positions_angstrom": {"Ga": [[1.9, 2.6, 3.93], [7.0, 3.73, 2.42], [2.31, 7.31, 7.1], [2.87, 2.3, 6.86], [5.8, 6.31, 10.46], [7.11, 6.85, 2.33], [9.3, 10.07, 7.07], [6.87, 10.05, 2.43], [10.83, 3.79, 1.67], [0.33, 9.37, 10.85], [2.63, 1.51, 0.44], [2.33, 9.38, 4.86], [9.24, 5.15, 4.24], [9.32, 3.89, 9.14]], "In": [[2.49, 10.23, 8.35], [0.09, 1.25, 8.97], [3.4, 4.68, 2.05], [0.33, 0.17, 2.83], [10.32, 6.23, 10.47], [4.14, 0.51, 2.93], [3.61, 8.01, 1.96], [7.65, 1.35, 8.35], [0.75, 6.91, 3.71], [10.65, 2.75, 6.14], [1.96, 3.85, 9.46], [7.94, 8.85, 10.19]], "O": [[8.16, 10.12, 8.52], [6.95, 1.03, 6.34], [9.81, 4.31, 0.11], [6.26, 9.01, 6.15], [8.77, 10.18, 5.24], [4.54, 10.32, 7.63], [7.67, 8.5, 3.01], [9.26, 8.17, 6.85], [3.46, 3.25, 0.19], [1.14, 6.57, 5.82], [9.8, 0.97, 7.19], [4.11, 6.68, 0.25], [7.88, 3.35, 8.24], [1.0, 9.12, 3.61], [10.33, 10.53, 1.05], [9.38, 5.76, 8.68], [0.09, 3.4, 8.28], [3.74, 2.52, 3.54], [3.6, 8.21, 4.12], [5.64, 4.6, 6.31], [9.58, 7.05, 4.41], [3.61, 3.25, 8.25], [0.53, 10.11, 9.2], [0.87, 7.13, 8.45], [4.95, 1.3, 1.17], [10.6, 5.12, 2.97], [5.86, 9.01, 9.73], [5.72, 4.54, 9.81], [4.51, 1.9, 6.12], [5.87, 6.66, 8.59], [1.93, 9.1, 6.6], [0.76, 1.28, 4.48], [3.01, 5.67, 8.52], [3.31, 8.29, 8.73], [10.18, 2.13, 2.03], [1.83, 3.33, 5.68], [8.3, 0.42, 2.79], [5.34, 6.92, 2.69], [1.15, 2.19, 10.5], [5.46, 4.31, 1.59], [6.07, 0.05, 3.95], [9.81, 4.84, 5.99], [7.33, 10.47, 0.59], [6.89, 6.68, 5.01], [9.15, 1.59, 9.95], [7.25, 7.0, 0.44], [1.84, 8.42, 0.41], [2.27, 0.57, 1.98], [7.89, 5.24, 2.9], [2.3, 6.44, 2.41], [9.15, 2.76, 4.69], [5.94, 1.39, 9.63], [6.6, 2.76, 3.93], [9.8, 8.15, 10.76], [4.1, 5.03, 4.15], [1.67, 3.49, 2.31], [1.77, 1.13, 7.61], [4.99, 9.66, 1.68], [4.16, 7.08, 6.56], [7.41, 2.67, 0.98], [3.5, 10.79, 4.82], [1.37, 5.47, 10.73], [3.32, 0.13, 10.21]], "Sn": [[5.21, 8.4, 7.85], [5.51, 2.91, 0.05], [4.93, 6.79, 4.69], [2.46, 7.0, 10.0], [5.28, 10.87, 5.87], [10.37, 6.46, 7.04], [7.95, 1.21, 4.61], [4.82, 4.91, 8.02], [8.08, 8.26, 5.07], [8.83, 1.16, 0.95], [5.25, 10.68, 10.69], [4.98, 3.4, 4.89]]}}, "density": {"method": "The volume that VASP's r²SCAN+rVV10 gave after the learned potential's quench.", "known_error": "It was 4% from the measured density (root mean square) in 45 oxide glasses and dense films.", "g_per_cm3": 6.15}, "thermal_conductivity": {"method": "Calculated by the harmonic theory of Allen and Feldman, in r²SCAN+rVV10 without spin, by our plane-wave PAW DFT code. That relaxed the cell's atoms again at its volume, to 0.003 eV/Å, and found its force constants by perturbation theory, at 500 eV and Γ. They were interpolated to 4×4×4 wavevectors, with the long-ranged forces of the Born charges. A mode's diffusivity sums its couplings to the others by the heat flux, and we gave that sum's delta function a Gaussian's standard deviation of 1 meV, which is four spacings of the lower half of the modes. The modes have Bose–Einstein statistics, and the structure is frozen at every temperature. Anharmonicity, the long free paths of sound waves, any electrons' heat and a film's interfaces are left out.", "known_error": "It usually reads low, and it failed its check on films. For about 55 bulk oxide glasses at room temperature, it gave a median 0.8 of the measured value, and 0.65 to 1.1 for eight in ten. About a quarter of those were measured as diffusivities, which we multiplied by our own heat capacities. For 19 oxide and nitride films the median was 0.8 too, but that range was 0.5 to 1.6, and it predicted the changes between one laboratory's films no better than assuming none. In–Zn and In–Ga–Zn oxides read 0.45 to 0.75, and no oxide of Hf or Zr could be checked. Other temperatures are nearly unchecked, and the cold values can be much lower still, as Si₃N₄'s was at 100 K.", "at_300_k_w_per_m_k": 0.743, "along_x_y_and_z_at_300_k_w_per_m_k": [0.689, 0.791, 0.75], "by_temperature_w_per_m_k": {"100 K": 0.415, "150 K": 0.542, "200 K": 0.632, "250 K": 0.697, "300 K": 0.743, "400 K": 0.801, "500 K": 0.833, "600 K": 0.853}}, "dielectric_response": {"method": "Perturbation theory in r²SCAN+rVV10 by our DFT code, on a shifted 2×2×2 mesh, with the ions' part from the harmonic modes at Γ. One soft mode can dominate that part in a cell.", "known_error": "These weren't themselves checked against measurements. In 356 oxide cells both constants were a median 2% above those of a method in VASP, whose static constant erred by about 25% against measured oxides. That one was 1.6 to 1.8 times too high for five of nine films with much La or Zr, and only 0.4 to 0.6 of the four highest measured constants, those of Nb₂O₅, SrTa₂O₆, LaLuO₃ and a bismuth borate.", "electronic_dielectric_constant": 4.05, "static_dielectric_constant": 13.9, "mean_born_charges_e": {"Ga": 2.93, "In": 3.29, "O": -2.04, "Sn": 4.02}}, "run_times": ["r²SCAN+rVV10 relaxation, perturbation theory with a field and Allen–Feldman sums in our DFT code (101 atoms): 748 s on 16 vCPUs (AMD EPYC)."]}